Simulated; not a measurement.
{"formula": "ZrRuP", "space_group": "P-62m", "property": "orbital make-up of the electronic states", "method": {"name": "r²SCAN, with Löwdin's projections of the states", "program": "our DFT code", "known_error": "In our tests on 61 crystals, our DFT code and VASP agreed within 0.05 eV on a centre and 1 point on a share nine times in ten, but another choice of orbitals often changes a share by 10 to 60% of itself, and typically moves a centre by 0.1 eV, or by 0.3 for an early metal's d and 0.7 for a metal's p."}, "notes": ["Our DFT code projects the states on free atoms' orbitals, made orthogonal by Löwdin's method, and our own script averages over energy, so counts and shares are approximate.", "A shell's centre is the mean energy of the middle 80% of its filled states, over all its element's atoms, and its marks are the means around their 10% and 90% points. Its count includes its share of the bonds, so a formally empty shell has one too.", "Energies are from the Fermi level, and states are counted down to −12 eV, or −17 for Zr 4d and P 3p. A shell may have gaps between its marks, so its centre is a mean and needn't be a level. Weight in a distant band can pull a mark far out, and the centre too.", "Densities of states are of both spins, and are converged to about 5%, except beside narrow peaks and in dips. Those at the Fermi level are averaged over about 0.1 eV, so beside a steep edge they take in its tail.", "The rest of the states lies in shells that aren't named, such as most elements' outer s, or in no orbital, as between the atoms. Most metals' empty p shells aren't projected on, so their neighbours' counts and shares take in part of that weight.", "The remaining notes are on the crystal's structure and ground state.", "A real form can lie above another if it is made at high pressure or temperature. DFT can also misrank two forms, as r²SCAN puts rutile above anatase, and hcp Co above bcc."], "caution": "The crystal's structure or ground state is in some doubt; see the notes after the results.", "values": {"filled_shells": {"Zr 4d": {"electrons_per_atom": 3.1, "centre_eV": -3.14, "lower_mark_eV": -7.7, "upper_mark_eV": -0.6}, "Ru 4d": {"electrons_per_atom": 7.3, "centre_eV": -2.86, "lower_mark_eV": -5.7, "upper_mark_eV": -1.0}, "P 3p": {"electrons_per_atom": 3.6, "centre_eV": -5.02, "lower_mark_eV": -6.6, "upper_mark_eV": -2.1}}, "states_at_the_fermi_level_per_eV_per_atom": 0.76, "mean_states_per_eV_per_atom_in_ranges_from_the_fermi_level": {"−1.5 to 0 eV": 0.55, "−0.3 to 0 eV": 0.58, "0 to 0.3 eV": 0.45, "0 to 1.5 eV": 0.56}, "shares_at_the_fermi_level_percent": {"Zr 4d": 42, "Ru 4d": 41, "P 3p": 9, "the rest": 7}, "states_at_the_fermi_level_per_eV_per_atom_of_its_element": {"Zr 4d": 0.97, "Ru 4d": 0.94, "P 3p": 0.21}}, "structure": {"cell": {"a": 6.443, "c": 3.811}, "sites": [["Zr", "3f", 0.4165, 0, 0], ["Ru", "3g", 0.7552, 0, 0.5], ["P", "1a", 0, 0, 0], ["P", "2d", "1/3", "2/3", 0.5]], "relaxed_in": "r²SCAN", "starting_structure": "a calculated one from the Materials Project"}, "ground_state": {"method": "r²SCAN", "program": "our DFT code", "energy_above_hull_meV_per_atom": 17, "magnetic_order": "none"}, "notes_on_the_results": {"notes": ["Within 1.5 eV of the Fermi level the density of states, per eV and atom and averaged over about 0.1 eV, is highest (1.27) at the lower end of that range. Within 1.5 eV of the Fermi level it is lowest (0.17) at +0.40 eV.", "The remaining notes are on the crystal's structure and ground state.", "The crystal lies 17 meV per atom above another structure of this formula, one from the Materials Project in space group Pnma."]}, "run_times": {"this_property": ["Our DFT code, r²SCAN single point with density of states (9 atoms, 441 k-points, 2,448-point k-mesh for the density of states): 14 s on 16 vCPUs (AMD EPYC)."]}}